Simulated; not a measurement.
{"formula": "Hf8MnCo2", "space_group": "C2/m", "property": "magnetic ground state among collinear orders", "method": {"name": "r²SCAN", "program": "dft", "known_error": "On metals of V to Ni other than oxides and halides in our tests, it told rightly whether a magnet has a net moment or is an antiferromagnet in 82 of 96, made strong magnets' net moments 14% too large on average, and gave moments to 13 of 22 that have no magnetic order. Its competing phases and elements may have used any of our builds. Put on one zero, their energies agreed within 0.13 meV per atom in nine of ten, but about one magnetic run in fifty ended in another state."}, "notes": ["The values leave out spin–orbit coupling.", "r²SCAN puts the magnetic metals Cr, Fe and Co too low in energy beside many of their compounds, so one that has been made can seem unstable, most of all where that element is among its competing phases."], "structure": {"cell": {"a": 15.167, "b": 4.614, "c": 5.996, "beta": 100.94}, "sites": [["Hf", "4i", 0.0891, 0, 0.4451], ["Hf", "4i", 0.1672, 0, 0.9647], ["Hf", "4i", 0.3073, 0, 0.6774], ["Hf", "4i", 0.4657, 0, 0.2387], ["Mn", "2a", 0, 0, 0], ["Co", "4i", 0.2944, 0, 0.2703]], "relaxed_in": "r²SCAN", "starting_structure": "a calculated one from the Alexandria database"}, "values": {"magnetic_order": "none", "kind_of_order_is_decided_in_this_method": true, "net_moment_μB_per_formula_unit": 0.0}, "ground_state": {"method": "r²SCAN", "program": "dft", "energy_above_hull_meV_per_atom": 115}, "notes_on_the_results": {"notes": ["No lower state came from starting with parallel or opposed spins."]}}